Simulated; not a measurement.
{"formula": "Co3RhIr12", "space_group": "P4/mmm", "property": "band gap", "method": {"name": "HSE06, without phonons or spin–orbit coupling", "program": "dft", "known_error": "In our tests HSE06 closed several narrow gaps, of up to 0.3 eV, and an optical one of 0.75 eV. A zero can also be false where the real crystal has a lower symmetry."}, "notes": ["The remaining notes are on the crystal's structure and ground state.", "r²SCAN puts the magnetic metals Cr, Fe and Co too low in energy beside many of their compounds, so one that has been made can seem unstable, most of all where that element is among its competing phases.", "r²SCAN can give a metal moments that are too large, or that the real one lacks, and can choose the wrong order."], "values": {"band_gap_eV": 0.0}, "structure": {"cell": {"a": 3.796, "c": 15.182}, "sites": [["Co", "1a", 0, 0, 0], ["Co", "2g", 0, 0, 0.2485], ["Rh", "1b", 0, 0, 0.5], ["Ir", "1c", 0.5, 0.5, 0], ["Ir", "1d", 0.5, 0.5, 0.5], ["Ir", "2h", 0.5, 0.5, 0.2486], ["Ir", "4i", 0, 0.5, 0.1243], ["Ir", "4i", 0, 0.5, 0.373]], "relaxed_in": "r²SCAN", "starting_structure": "a calculated one from the Alexandria database"}, "ground_state": {"method": "r²SCAN", "program": "dft", "energy_above_hull_meV_per_atom": 36, "band_gap_eV": 0.0, "band_gap_with_spin_orbit_eV": 0.0, "magnetic_order": "antiferromagnetic"}, "run_times": {"this_property": ["HSE06 single point with band energies (32 atoms, 24 k-points, bands at 12 k-points, spin-polarised): 2.4 min on 32 vCPUs (Intel Xeon).", "HSE06 single point (32 atoms, 24 k-points, spin-polarised): 2.8 min on 16 vCPUs (Intel Xeon).", "Together these used 2.0 vCPU-hours."]}}